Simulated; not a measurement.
{"formula": "K3Na3CdCl8", "space_group": "R-3m", "property": "band gap", "method": {"name": "HSE06, without phonons or spin–orbit coupling, but for the values that name the coupling", "program": "dft"}, "notes": ["Coordinates of k are in the reciprocal axes of the conventional cell."], "values": {"band_gap_eV": 5.57, "gap_type": "indirect, but nearly direct", "valence_top_at": "zone-boundary point k = (0, 0.5, 1)", "conduction_bottom_at": "Γ", "least_direct_gap_eV": 5.59, "least_direct_gap_at": "Γ", "band_gap_with_spin_orbit_eV": 5.57}, "structure": {"cell": {"a": 8.097, "c": 21.25}, "sites": [["K", "9d", 0.5, 0, 0.5], ["Na", "9e", 0.5, 0, 0], ["Cd", "3a", 0, 0, 0], ["Cl", "6c", 0, 0, 0.26], ["Cl", "18h", 0.1576, 0.8424, 0.0694]], "relaxed_in": "r²SCAN+rVV10", "starting_structure": "a calculated one from the Alexandria database"}, "ground_state": {"method": "r²SCAN+rVV10", "program": "dft", "energy_above_hull_meV_per_atom": 26, "band_gap_eV": 4.76, "magnetic_order": "none"}, "notes_on_the_results": {"notes": ["Spin–orbit coupling doesn't change the gap in r²SCAN on this structure, and so is taken not to change HSE06's."], "on_the_method": {"known_error": "In our tests on ten ionic halides to which it gave 4 to 6 eV, HSE06 was 1.1 to 2.6 eV narrower than the measured band gap."}}, "run_times": {"this_property": ["HSE06 single point with band energies (15 atoms, 16 k-points, bands at 2 k-points): 10 s on 16 vCPUs (AMD EPYC).", "r²SCAN single point, 2 runs (15 atoms): 9 s (3×3×3 k-mesh) and 15 s (100 k-points) on 4 vCPUs (Intel Xeon).", "r²SCAN single point with band energies (15 atoms, 3×3×3 k-mesh, bands at 36 k-points): 6 s on 16 vCPUs (Intel Xeon).", "r²SCAN single point with band energies (15 atoms, 3×3×3 k-mesh, bands at 19 k-points): 20 s on 4 vCPUs (Intel Xeon).", "r²SCAN+SOC single point with band energies (15 atoms, 3×3×3 k-mesh, with a search for the band edges over many further k-points): 8 s on 16 vCPUs (Intel Xeon).", "Together these used 9.3 vCPU-minutes.", "Of these, the runs added for a study of the band edges with spin–orbit coupling (methods run: r²SCAN, r²SCAN+SOC) used 6.7 vCPU-minutes.", "A calculation may also rest on runs that weren't added for it."]}}